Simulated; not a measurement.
{"formula": "Cr5Ge3", "space_group": "I4/mcm", "property": "a calculation that gave no result", "of": "relaxed structure and ground state", "method": {"name": "SCAN", "program": "VASP 6.6.1", "in_general": "The crystal is relaxed with density functional theory in VASP, a plane-wave PAW code, using SCAN, a meta-GGA functional, with spin. DFT starts from a learned potential's guess (PET-MAD or PET-OMat) where that lies near the starting structure, and from the starting structure too where the guess goes far. A few collinear magnetic orders are tried wherever a moment survives, and the relaxation keeps the starting symmetry unless such an order lowers it. All this is at 0 K, for perfectly ordered crystals, without zero-point energy, spin–orbit coupling, a Hubbard U or long-range dispersion forces. VASP gives the energies, forces and stresses, and our own optimiser moves the atoms and the cell, with the stress corrected for the finite cutoff."}, "notes": ["Its times may leave out other runs that it had begun."], "structure": {"relaxed_in": null, "starting_structure": "a calculated one from the Materials Project", "before_relaxation": {"space_group": "I4/mcm", "cell": {"a": 9.321, "c": 4.717}, "sites": [["Cr", "4b", 0, 0.5, 0.25], ["Cr", "16k", 0.0782, 0.2351, 0], ["Ge", "4a", 0, 0, 0.25], ["Ge", "8h", 0.1666, 0.6666, 0]]}}, "notes_on_the_results": {"notes": ["It was stopped before it finished."]}, "run_times": {"this_calculation": ["VASP, SCAN single point, 2 runs (16 atoms, light settings): 15 min (160 k-points) and 21 min (24 k-points, spin-polarised) on 4 vCPUs.", "VASP, SCAN single point, 62 runs (spin-polarised): from 8.6 min to 5.7 h (both of those: 16 atoms, 160 k-points, light settings) on 16 vCPUs, summing to 152 h.", "VASP, SCAN single point (32 atoms, 96 k-points, spin-polarised, light settings): 2.5 h on 32 vCPUs (AMD EPYC).", "The learned potential PET-OMat, finite-difference Hessian to precondition DFT's relaxation (16 atoms): 13 s on 4 vCPUs (AMD EPYC).", "VASP, SCAN relaxation (16 atoms, 160 k-points, spin-polarised, 5 steps): 61 min on 16 vCPUs (Intel Xeon).", "VASP, SCAN single point, unfinished (32 atoms, 96 k-points, spin-polarised, light settings): 10 h on 32 vCPUs (Intel Xeon).", "VASP, SCAN single point, unfinished, 11 runs (16 atoms, 160 k-points, spin-polarised, light settings): 6.0 h each on 16 vCPUs, summing to 66 h.", "VASP, SCAN single point, with its SCF unconverged, 5 runs (16 atoms, 160 k-points, spin-polarised, light settings): 4.1 to 5.7 h each on 16 vCPUs, summing to 25 h.", "VASP, check of an input that wasn't run, unfinished, 5 runs: 2 s each on 16 vCPUs, summing to 10 s.", "Together these used 4313 vCPU-hours."]}}